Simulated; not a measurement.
{"formula": "SrNiSb", "space_group": "P-6m2", "property": "electric field gradients and quadrupole couplings", "method": {"name": "r²SCAN+rVV10", "program": "dft", "known_error": "In our tests on 74 crystals, 83 quadrupole couplings of various elements lay typically 10% from the measured ones, and within 25% four times in five, though small ones can be far off."}, "notes": ["Spin–orbit coupling is left out, which can move the gradients at and beside Sb. In our tests it moved some heavy elements' by next to nothing, and Bi's in Bi₂Se₃ by over half."], "caution": "Some of these results are doubtful; see the notes after them.", "structure": {"cell": {"a": 4.314, "c": 4.642}, "sites": [["Sr", "1a", 0, 0, 0], ["Ni", "1d", "1/3", "2/3", 0.5], ["Sb", "1f", "2/3", "1/3", 0.5]], "relaxed_in": "r²SCAN+rVV10", "starting_structure": "a calculated one from the Alexandria database"}, "values": {"sites": null}, "ground_state": {"method": "r²SCAN+rVV10", "program": "dft", "energy_above_hull_meV_per_atom": 73, "magnetic_order": "none"}, "notes_on_the_results": {"notes": ["The gradients are for atoms at rest. Vzz is the tensor's principal value of largest size, in 10²¹ V/m², and η its asymmetry. C_Q is the size of eQVzz/h, for ¹²¹Sb, which has spin 5/2 and Q = −543 mb (Stone, IAEA, INDC(NDS)-0833, 2021). None is given as a value, since a gradient at Sb didn't settle.", "The gradient at Sb didn't settle, since its Vzz of about +0.02 changes by 0.26 on a coarser mesh of k-points.", "Vzz at other sites: Sr −2.93, Ni +0.86.", "At another element's site that isn't called unsure, a coarser mesh of k-points may change the gradient by up to a quarter, or by 0.04 × 10²¹ V/m² where it is small."]}, "run_times": {"this_property": ["r²SCAN+rVV10 single point with electric field gradients (3 atoms, 16,224 k-points): 34 s on 16 vCPUs (Intel Xeon).", "r²SCAN+rVV10 single point with electric field gradients (3 atoms, 6,498 k-points): 30 s on 4 vCPUs (Intel Xeon).", "Together these used 11 vCPU-minutes."]}}